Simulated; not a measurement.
{"formula": "Rb2MoS3", "space_group": "P-1", "property": "relaxed structure and formation energy", "method": {"name": "r²SCAN+rVV10", "program": "dft"}, "notes": ["The hull is built from a list of measured and predicted phases of these elements, in the same method. Most of those were relaxed by a learned potential and then loosely by DFT, which in a few left the potential's cell as it was.", "In our tests the cohesive energies of 22 transition metals missed by 0.4 eV per atom on average, and a compound carries its elements' errors in proportion.", "A label such as Rb1 counts that element's sites, in the structure's order.", "The formation energy is relative to bcc Rb, bcc Mo and orthorhombic S₈.", "Our list of phases has no other structure of this formula, so none was compared.", "Without a U, the gap in r²SCAN+rVV10 of a compound with moments on an open d shell can be several times too narrow.", "r²SCAN+rVV10 can choose the wrong magnetic order, or give one to a crystal that really has none."], "structure": {"cell": {"a": 6.917, "b": 7.43, "c": 8.579, "alpha": 73.12, "beta": 68.44, "gamma": 64.61}, "sites": [["Rb", "2i", 0.0847, 0.1964, 0.1395], ["Rb", "2i", 0.3295, 0.5731, 0.3088], ["Mo", "2i", 0.3801, 0.0508, 0.6666], ["S", "2i", 0.1744, 0.3666, 0.7237], ["S", "2i", 0.2657, 0.959, 0.4907], ["S", "2i", 0.3873, 0.8253, 0.9054]], "relaxed_in": "r²SCAN+rVV10", "before_relaxation": {"source": "a calculated one from the Open Quantum Materials Database", "space_group": "P-1", "cell": {"a": 6.955, "b": 7.504, "c": 8.682, "alpha": 73.92, "beta": 68.84, "gamma": 65.83}, "sites": [["Rb", "2i", 0.089, 0.1975, 0.1359], ["Rb", "2i", 0.336, 0.5664, 0.3043], ["Mo", "2i", 0.3795, 0.0525, 0.6646], ["S", "2i", 0.1765, 0.3634, 0.7221], ["S", "2i", 0.2703, 0.9608, 0.4878], ["S", "2i", 0.3805, 0.832, 0.9022]]}}, "values": {"formation_energy_eV_per_atom": -1.139, "energy_above_hull_meV_per_atom": 26, "cohesive_energy_eV_per_atom": 3.95, "band_gap_eV": 0.55, "gap_is_direct": false, "least_direct_gap_eV": 0.66, "density_g_per_cm3": 3.3, "volume_Å3_per_atom": 30.48, "magnetic_order": "antiferromagnetic", "kind_of_order_is_decided_in_this_method": true, "net_moment_μB_per_formula_unit": 0.0, "dimensions_of_bonding": 3, "is_polar": false, "nearest_neighbours_Å": {"Mo–S": 2.24, "Rb–S": 3.29}, "neighbours": {"Rb1": "7 S at 3.29 to 3.50 Å", "Rb2": "7 S (6 at 3.39 to 3.55 and 1 at 4.07 Å) [1 more S at 4.24 Å]", "Mo": "4 S (1 at 2.24, 1 at 2.25 and 2 at 2.30 Å) and 1 Mo at 2.86 Å [MoS₄ tetrahedron, angles 103 to 114°]", "S1": "1 Mo at 2.25 Å and 5 Rb at 3.29 to 3.55 Å", "S2": "2 Mo at 2.30 Å (77° apart) and 4 Rb (3 at 3.40 to 3.45 and 1 at 4.07 Å)", "S3": "1 Mo at 2.24 Å and 5 Rb at 3.35 to 3.50 Å"}, "shortest_distances_of_other_pairs_Å": {"Rb–Mo": 3.98}, "lowest_mixture_of_other_formulas": [{"formula": "Rb3MoS4", "space_group": "Pnma", "share_of_atoms": 0.821, "formation_energy_eV_per_atom": -1.199, "structure_is_by_analogy": true}, {"formula": "RbMo2S4", "space_group": "P1", "share_of_atoms": 0.09, "formation_energy_eV_per_atom": -1.075, "structure_is_by_analogy": true}, {"formula": "RbMo3S3", "space_group": "P6_3/m", "share_of_atoms": 0.09, "formation_energy_eV_per_atom": -0.949, "structure_is_from": "the Materials Project"}], "energy_above_that_mixture_meV_per_atom": 26}, "notes_on_the_results": {"notes": ["DFT reaches this structure both by itself and after a learned potential has taken the relaxation's first steps. No distortion of lower symmetry was looked for, except any that an order of spins or orbitals brings, so the crystal may be unstable against one.", "Through its 4 S, Mo shares an edge with 1 Mo. That count leaves out Rb.", "The band gap is indirect, from the zone-boundary point k = (0, 0.5, 0.5) to a point near k = (0.4, −0.25, 0.41). The least direct gap lies at a point near k = (0.08, −0.43, 0.08). Here k is in the reciprocal axes of the conventional cell."], "on_the_method": {"known_error": "On compounds with a large volume per atom in our tests, it missed measured formation enthalpies by 0.06 eV per atom and volumes by 1.7% on average. Its competing phases and elements may have used any of our builds. Put on one zero, their energies agreed within 0.13 meV per atom in nine of ten, but about one magnetic run in fifty ended in another state."}}, "run_times": {"relaxation_and_ground_state": ["The learned potential PET-MAD, first guess at the structure, which DFT may not use (12 atoms): 11 s on 4 vCPUs (AMD EPYC).", "r²SCAN+rVV10 single point, 57 runs: from 4 s (12 atoms, 48 k-points, light settings) to 57 s (24 atoms, 48 k-points, spin-polarised, light settings) on 16 vCPUs, summing to 20 min.", "r²SCAN+rVV10 relaxation, 16 runs: from 11 s (12 atoms, 48 k-points, spin-polarised, 5 steps) to 1.8 min (12 atoms, 120 k-points, spin-polarised, 9 steps) on 16 vCPUs, summing to 13 min.", "r²SCAN+rVV10 single point with band energies, 2 runs (12 atoms, 120 k-points, spin-polarised): 49 s (bands at 61 k-points) and 70 s (bands at 203 k-points) on 16 vCPUs (Intel Xeon).", "Together these used 9.4 vCPU-hours."]}}